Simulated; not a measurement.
{"material": "amorphous La₀.₇Ba₀.₃O₁.₁₆N₀.₁₃ on GaN", "family": "amorphous insulators on GaN and silicon carbide", "design": {"channel": "GaN", "host": "La", "guest": "Ba", "share": 0.3, "nitrogen": 0.1}, "what": "one periodic stack of partly crystallised La₀.₇Ba₀.₃O₁.₁₆N₀.₁₃ and GaN(0001), with two interfaces", "formula": "Ba12Ga120La28H18N126O54", "method": "Quenched from the melt with the learned potential PET-MAD, and partly relaxed in r²SCAN with the channel's inner planes held. The barriers use this stack's line-up, HSE06 edges for the channel, and dielectric-dependent PBE0 edges for the vibrating glass. The channel is two mirrored halves, whose backs are capped with hydrogen and face each other across a gap.", "check_against_measurements": {"summary": "Barriers for holes were compared with 18 photoemission values from three groups, mostly of simple oxides on GaN. A change of insulator within one group's values was 0.63 eV off, against 1.03 eV for predicting no change, but among the metal oxides alone it was hardly better than predicting no change. Barriers for electrons failed the same check (1.6 eV off, no better than no change), and oxynitrides, the interface's own dipole and the other properties are unchecked.", "properties": {"barrier for holes": {"bar": "missed, with an error in a change of 0.63 eV, where 0.5 was allowed and predicting no change gives 1.03", "least_change_taken_as_resolved": "0.65 eV"}}, "failed": {"barrier for electrons": "an error in a change of 1.63 eV, against a bar of 0.50 and 1.60 for predicting no change"}}, "known_limit": "Against 12 measured cases on GaN and SiC, ten of this method's conduction edges were within about 0.8 eV, as often high as low. MgO's was about 3 eV too low, and that of an oxide of Al and Ti 1.5 eV too high. So a change in the barrier for electrons between insulators was no better than predicting none.", "caveats": ["By our own rule, a cell is partly crystallised if its cations' strongest Bragg peak is over half a perfect crystal's. Glassy ones have 0.15 to 0.4 of it, and some lie between.", "The hybrid's gaps of these glasses can miss those of real films by about 2 eV either way. Silica's is 9.9 eV against a measured 8.9 (Afanas'ev and Stesmans, 2000), and MgO's barriers on GaN are 2.3 eV for holes and 0.1 for electrons, against a measured 1.2 and 2.8 (Supardan and colleagues, 2019)."], "against_photoemission": "This very pair wasn't compared. In the check's La₂O₃ on GaN, the barrier for holes is 0.97 eV below one group's measured value. Nitrogen moves the valence edge, and this design may miss by another amount.", "quench_ps": 13.8, "partly_crystallised": true, "strongest_bragg_peak_of_the_cations": 0.553, "barriers_ev": {"electrons": 0.963, "holes": -0.993}, "r2scan_gap_at_one_k_point_ev": 1.144, "largest_force_left_ev_angstrom": 0.537, "structure_from_learned_potential": {"lattice_angstrom": [[9.567, 5.524, 0.0], [-9.567, 5.524, 0.0], [0.0, 0.0, 50.038]], "sites_fractional": [["Ga", 0.0117, 0.5104, 0.5606], ["Ga", 0.1663, 0.8366, 0.5473], ["Ga", 0.9969, 0.001, 0.5644], ["Ga", 0.1624, 0.3319, 0.562], ["Ga", 0.3372, 0.6702, 0.5525], ["Ga", 0.3232, 0.1632, 0.5597], ["Ga", 0.5003, 0.5026, 0.562], ["Ga", 0.6706, 0.8435, 0.5607], ["Ga", 0.4948, 0.002, 0.5616], ["Ga", 0.667, 0.3351, 0.5606], ["Ga", 0.8358, 0.6651, 0.5639], ["Ga", 0.8315, 0.1731, 0.5658], ["N", 0.1723, 0.6715, 0.5445], ["N", 0.3341, 0.004, 0.5456], ["N", 0.159, 0.1656, 0.5479], ["N", 0.3322, 0.4999, 0.5482], ["N", 0.5017, 0.8387, 0.5473], ["N", 0.4958, 0.3339, 0.5487], ["N", 0.6694, 0.6706, 0.5497], ["N", 0.8364, 0.0086, 0.5491], ["N", 0.664, 0.1659, 0.5488], ["N", 0.8382, 0.5035, 0.5485], ["N", 0.9966, 0.8339, 0.5484], ["N", 0.9991, 0.3371, 0.5489], ["Ga", 0.1655, 0.6634, 0.5056], ["Ga", 0.3384, 0.005, 0.5068], ["Ga", 0.1646, 0.1659, 0.5092], ["Ga", 0.333, 0.4967, 0.5082], ["Ga", 0.503, 0.8366, 0.5078], ["Ga", 0.5001, 0.3337, 0.5093], ["Ga", 0.667, 0.6671, 0.5099], ["Ga", 0.8347, 0.003, 0.51], ["Ga", 0.6682, 0.1672, 0.5098], ["Ga", 0.8338, 0.5006, 0.5094], ["Ga", 0.9933, 0.8336, 0.5081], ["Ga", 0.9988, 0.3321, 0.5099], ["N", 0.0, 0.5, 0.496], ["N", 0.1667, 0.8333, 0.496], ["N", 0.0, 0.0, 0.496], ["N", 0.1667, 0.3333, 0.496], ["N", 0.3333, 0.6667, 0.496], ["N", 0.3333, 0.1667, 0.496], ["N", 0.5, 0.5, 0.496], ["N", 0.6667, 0.8333, 0.496], ["N", 0.5, 0.0, 0.496], ["N", 0.6667, 0.3333, 0.496], ["N", 0.8333, 0.6667, 0.496], ["N", 0.8333, 0.1667, 0.496], ["Ga", 0.0, 0.5, 0.4569], ["Ga", 0.1667, 0.8333, 0.4569], ["Ga", 0.0, 0.0, 0.4569], ["Ga", 0.1667, 0.3333, 0.4569], ["Ga", 0.3333, 0.6667, 0.4569], ["Ga", 0.3333, 0.1667, 0.4569], ["Ga", 0.5, 0.5, 0.4569], ["Ga", 0.6667, 0.8333, 0.4569], ["Ga", 0.5, 0.0, 0.4569], ["Ga", 0.6667, 0.3333, 0.4569], ["Ga", 0.8333, 0.6667, 0.4569], ["Ga", 0.8333, 0.1667, 0.4569], ["N", 0.1667, 0.6667, 0.4441], ["N", 0.3333, 1.0, 0.4441], ["N", 0.1667, 0.1667, 0.4441], ["N", 0.3333, 0.5, 0.4441], ["N", 0.5, 0.8333, 0.4441], ["N", 0.5, 0.3333, 0.4441], ["N", 0.6667, 0.6667, 0.4441], ["N", 0.8333, 1.0, 0.4441], ["N", 0.6667, 0.1667, 0.4441], ["N", 0.8333, 0.5, 0.4441], ["N", 0.0, 0.8333, 0.4441], ["N", 1.0, 0.3333, 0.4441], ["Ga", 0.1667, 0.6667, 0.405], ["Ga", 0.3333, 1.0, 0.405], ["Ga", 0.1667, 0.1667, 0.405], ["Ga", 0.3333, 0.5, 0.405], ["Ga", 0.5, 0.8333, 0.405], ["Ga", 0.5, 0.3333, 0.405], ["Ga", 0.6667, 0.6667, 0.405], ["Ga", 0.8333, 1.0, 0.405], ["Ga", 0.6667, 0.1667, 0.405], ["Ga", 0.8333, 0.5, 0.405], ["Ga", 0.0, 0.8333, 0.405], ["Ga", 1.0, 0.3333, 0.405], ["N", 0.0, 0.5, 0.3922], ["N", 0.1667, 0.8333, 0.3922], ["N", 0.0, 0.0, 0.3922], ["N", 0.1667, 0.3333, 0.3922], ["N", 0.3333, 0.6667, 0.3922], ["N", 0.3333, 0.1667, 0.3922], ["N", 0.5, 0.5, 0.3922], ["N", 0.6667, 0.8333, 0.3922], ["N", 0.5, 0.0, 0.3922], ["N", 0.6667, 0.3333, 0.3922], ["N", 0.8333, 0.6667, 0.3922], ["N", 0.8333, 0.1667, 0.3922], ["Ga", 0.0, 0.5, 0.3531], ["Ga", 0.1667, 0.8333, 0.3531], ["Ga", 0.0, 0.0, 0.3531], ["Ga", 0.1667, 0.3333, 0.3531], ["Ga", 0.3333, 0.6667, 0.3531], ["Ga", 0.3333, 0.1667, 0.3531], ["Ga", 0.5, 0.5, 0.3531], ["Ga", 0.6667, 0.8333, 0.3531], ["Ga", 0.5, 0.0, 0.3531], ["Ga", 0.6667, 0.3333, 0.3531], ["Ga", 0.8333, 0.6667, 0.3531], ["Ga", 0.8333, 0.1667, 0.3531], ["N", 0.1667, 0.6667, 0.3403], ["N", 0.3333, 1.0, 0.3403], ["N", 0.1667, 0.1667, 0.3403], ["N", 0.3333, 0.5, 0.3403], ["N", 0.5, 0.8333, 0.3403], ["N", 0.5, 0.3333, 0.3403], ["N", 0.6667, 0.6667, 0.3403], ["N", 0.8333, 1.0, 0.3403], ["N", 0.6667, 0.1667, 0.3403], ["N", 0.8333, 0.5, 0.3403], ["N", 0.0, 0.8333, 0.3403], ["N", 1.0, 0.3333, 0.3403], ["H", 0.3333, 1.0, 0.3199], ["H", 0.1667, 0.1667, 0.3199], ["H", 0.3333, 0.5, 0.3199], ["H", 0.5, 0.8333, 0.3199], ["H", 0.6667, 0.6667, 0.3199], ["H", 0.6667, 0.1667, 0.3199], ["H", 0.8333, 0.5, 0.3199], ["H", 0.0, 0.8333, 0.3199], ["H", 1.0, 0.3333, 0.3199], ["Ga", 0.9952, 0.4933, 0.9975], ["Ga", 0.168, 0.8312, 0.0001], ["Ga", 0.0149, 0.0054, 0.9998], ["Ga", 0.1701, 0.3356, 0.0117], ["Ga", 0.3275, 0.6632, 0.9996], ["Ga", 0.3379, 0.1683, 0.0101], ["Ga", 0.4862, 0.486, 0.9993], ["Ga", 0.6653, 0.823, 0.9984], ["Ga", 0.5096, 0.0036, 0.9973], ["Ga", 0.6671, 0.3356, 0.9985], ["Ga", 0.8374, 0.6681, 0.9985], ["Ga", 0.8432, 0.1583, 0.9989], ["N", 0.1609, 0.6607, 0.0124], ["N", 0.3397, 0.0001, 0.0124], ["N", 0.1714, 0.1689, 0.016], ["N", 0.3351, 0.5042, 0.015], ["N", 0.5001, 0.8323, 0.011], ["N", 0.5047, 0.3335, 0.0146], ["N", 0.661, 0.6547, 0.0114], ["N", 0.837, 0.9906, 0.012], ["N", 0.676, 0.1688, 0.0109], ["N", 0.8339, 0.4993, 0.0119], ["N", 0.0041, 0.835, 0.0129], ["N", 0.9998, 0.3308, 0.0132], ["Ga", 0.1653, 0.6649, 0.0515], ["Ga", 0.3343, 0.9963, 0.0527], ["Ga", 0.1648, 0.1639, 0.0552], ["Ga", 0.3376, 0.5046, 0.0538], ["Ga", 0.5008, 0.8336, 0.0509], ["Ga", 0.5042, 0.3368, 0.0534], ["Ga", 0.667, 0.6658, 0.051], ["Ga", 0.8331, 0.9982, 0.0514], ["Ga", 0.6676, 0.1671, 0.0508], ["Ga", 0.8337, 0.5007, 0.0511], ["Ga", 0.9998, 0.8327, 0.0517], ["Ga", 0.9957, 0.3335, 0.053], ["N", 0.0, 0.5, 0.0647], ["N", 0.1667, 0.8333, 0.0647], ["N", 0.0, 0.0, 0.0647], ["N", 0.1667, 0.3333, 0.0647], ["N", 0.3333, 0.6667, 0.0647], ["N", 0.3333, 0.1667, 0.0647], ["N", 0.5, 0.5, 0.0647], ["N", 0.6667, 0.8333, 0.0647], ["N", 0.5, 0.0, 0.0647], ["N", 0.6667, 0.3333, 0.0647], ["N", 0.8333, 0.6667, 0.0647], ["N", 0.8333, 0.1667, 0.0647], ["Ga", 0.0, 0.5, 0.1038], ["Ga", 0.1667, 0.8333, 0.1038], ["Ga", 0.0, 0.0, 0.1038], ["Ga", 0.1667, 0.3333, 0.1038], ["Ga", 0.3333, 0.6667, 0.1038], ["Ga", 0.3333, 0.1667, 0.1038], ["Ga", 0.5, 0.5, 0.1038], ["Ga", 0.6667, 0.8333, 0.1038], ["Ga", 0.5, 0.0, 0.1038], ["Ga", 0.6667, 0.3333, 0.1038], ["Ga", 0.8333, 0.6667, 0.1038], ["Ga", 0.8333, 0.1667, 0.1038], ["N", 0.1667, 0.6667, 0.1166], ["N", 0.3333, 1.0, 0.1166], ["N", 0.1667, 0.1667, 0.1166], ["N", 0.3333, 0.5, 0.1166], ["N", 0.5, 0.8333, 0.1166], ["N", 0.5, 0.3333, 0.1166], ["N", 0.6667, 0.6667, 0.1166], ["N", 0.8333, 1.0, 0.1166], ["N", 0.6667, 0.1667, 0.1166], ["N", 0.8333, 0.5, 0.1166], ["N", 0.0, 0.8333, 0.1166], ["N", 1.0, 0.3333, 0.1166], ["Ga", 0.1667, 0.6667, 0.1557], ["Ga", 0.3333, 1.0, 0.1557], ["Ga", 0.1667, 0.1667, 0.1557], ["Ga", 0.3333, 0.5, 0.1557], ["Ga", 0.5, 0.8333, 0.1557], ["Ga", 0.5, 0.3333, 0.1557], ["Ga", 0.6667, 0.6667, 0.1557], ["Ga", 0.8333, 1.0, 0.1557], ["Ga", 0.6667, 0.1667, 0.1557], ["Ga", 0.8333, 0.5, 0.1557], ["Ga", 0.0, 0.8333, 0.1557], ["Ga", 1.0, 0.3333, 0.1557], ["N", 0.0, 0.5, 0.1685], ["N", 0.1667, 0.8333, 0.1685], ["N", 0.0, 0.0, 0.1685], ["N", 0.1667, 0.3333, 0.1685], ["N", 0.3333, 0.6667, 0.1685], ["N", 0.3333, 0.1667, 0.1685], ["N", 0.5, 0.5, 0.1685], ["N", 0.6667, 0.8333, 0.1685], ["N", 0.5, 0.0, 0.1685], ["N", 0.6667, 0.3333, 0.1685], ["N", 0.8333, 0.6667, 0.1685], ["N", 0.8333, 0.1667, 0.1685], ["Ga", 0.0, 0.5, 0.2076], ["Ga", 0.1667, 0.8333, 0.2076], ["Ga", 0.0, 0.0, 0.2076], ["Ga", 0.1667, 0.3333, 0.2076], ["Ga", 0.3333, 0.6667, 0.2076], ["Ga", 0.3333, 0.1667, 0.2076], ["Ga", 0.5, 0.5, 0.2076], ["Ga", 0.6667, 0.8333, 0.2076], ["Ga", 0.5, 0.0, 0.2076], ["Ga", 0.6667, 0.3333, 0.2076], ["Ga", 0.8333, 0.6667, 0.2076], ["Ga", 0.8333, 0.1667, 0.2076], ["N", 0.1667, 0.6667, 0.2204], ["N", 0.3333, 1.0, 0.2204], ["N", 0.1667, 0.1667, 0.2204], ["N", 0.3333, 0.5, 0.2204], ["N", 0.5, 0.8333, 0.2204], ["N", 0.5, 0.3333, 0.2204], ["N", 0.6667, 0.6667, 0.2204], ["N", 0.8333, 1.0, 0.2204], ["N", 0.6667, 0.1667, 0.2204], ["N", 0.8333, 0.5, 0.2204], ["N", 0.0, 0.8333, 0.2204], ["N", 1.0, 0.3333, 0.2204], ["H", 0.3333, 1.0, 0.2408], ["H", 0.1667, 0.1667, 0.2408], ["H", 0.3333, 0.5, 0.2408], ["H", 0.5, 0.8333, 0.2408], ["H", 0.6667, 0.6667, 0.2408], ["H", 0.6667, 0.1667, 0.2408], ["H", 0.8333, 0.5, 0.2408], ["H", 0.0, 0.8333, 0.2408], ["H", 1.0, 0.3333, 0.2408], ["La", 0.4983, 0.0388, 0.8744], ["La", 0.2844, 0.4192, 0.8001], ["O", 0.4935, 0.6521, 0.9061], ["La", 0.6835, 0.7867, 0.877], ["O", 0.5769, 0.1906, 0.6528], ["La", 0.2698, 0.6142, 0.8778], ["La", 0.3851, 0.0776, 0.8091], ["O", 0.0559, 0.4067, 0.7869], ["O", 0.6413, 0.335, 0.9621], ["O", 0.3053, 0.5872, 0.8326], ["O", 0.9652, 0.7988, 0.9116], ["O", 0.6678, 0.3481, 0.597], ["O", 0.503, 0.3534, 0.714], ["La", 0.6093, 0.4522, 0.6768], ["O", 0.3093, 0.9171, 0.8427], ["N", 0.3205, 0.8604, 0.713], ["La", 0.9405, 0.1832, 0.8807], ["N", 0.0461, 0.0505, 0.8666], ["Ba", 0.1703, 0.3755, 0.9469], ["O", 0.4493, 0.9761, 0.597], ["Ba", 0.6217, 0.5419, 0.9381], ["O", 0.8504, 0.5336, 0.6599], ["O", 0.5407, 0.2161, 0.8479], ["La", 0.8797, 0.4442, 0.6198], ["O", 0.4103, 0.4128, 0.9663], ["Ba", 0.0956, 0.8261, 0.7386], ["O", 0.7767, 0.9793, 0.9067], ["O", 0.5163, 0.8358, 0.8613], ["O", 0.7008, 0.5804, 0.8635], ["O", 0.8168, 0.0432, 0.6637], ["La", 0.671, 0.7015, 0.6203], ["La", 0.1479, 0.487, 0.7443], ["O", 0.329, 0.0739, 0.895], ["O", 0.085, 0.0545, 0.9653], ["O", 0.1926, 0.8456, 0.6569], ["O", 0.1544, 0.3747, 0.8956], ["O", 0.3039, 0.6311, 0.9636], ["O", 0.3271, 0.5743, 0.7048], ["La", 0.7474, 0.2261, 0.9421], ["Ba", 0.8654, 0.3371, 0.687], ["O", 0.5274, 0.0221, 0.96], ["La", 0.5137, 0.7903, 0.8151], ["O", 0.3545, 0.682, 0.7726], ["Ba", 0.3269, 0.0875, 0.9449], ["La", 0.0554, 0.6783, 0.9363], ["O", 0.88, 0.1518, 0.963], ["O", 0.5358, 0.5754, 0.7972], ["La", 0.9947, 0.1612, 0.626], ["La", 0.8255, 0.2638, 0.8018], ["O", 0.269, 0.9194, 0.7758], ["La", 0.4531, 0.8952, 0.7523], ["Ba", 0.3254, 0.2657, 0.8678], ["N", 0.6909, 0.6907, 0.6846], ["La", 0.9927, 0.0231, 0.8234], ["O", 0.1702, 0.333, 0.5984], ["Ba", 0.9435, 0.8019, 0.6659], ["Ba", 0.5333, 0.5648, 0.7446], ["La", 0.5382, 0.7668, 0.688], ["La", 0.8864, 0.9177, 0.9407], ["Ba", 0.173, 0.859, 0.6084], ["O", 0.4937, 0.5101, 0.5992], ["La", 0.7985, 0.4342, 0.8649], ["O", 0.9748, 0.4598, 0.9607], ["O", 0.8435, 0.6631, 0.601], ["O", 0.0594, 0.9898, 0.7054], ["O", 0.9833, 0.9784, 0.601], ["O", 0.2476, 0.2, 0.8173], ["O", 0.2792, 0.7761, 0.9097], ["N", 0.3853, 0.3751, 0.654], ["La", 0.2966, 0.4992, 0.6307], ["O", 0.6574, 0.858, 0.5971], ["O", 0.9908, 0.8101, 0.826], ["La", 0.6187, 0.0214, 0.6272], ["O", 0.7342, 0.8336, 0.8291], ["O", 0.0343, 0.5763, 0.7161], ["O", 0.5711, 0.0285, 0.7951], ["O", 0.2882, 0.3913, 0.7547], ["La", 0.7499, 0.6294, 0.8183], ["La", 0.4672, 0.7997, 0.9376], ["N", 0.831, 0.4567, 0.8193], ["O", 0.1941, 0.8452, 0.9641], ["O", 0.4788, 0.7388, 0.6433], ["O", 0.649, 0.8999, 0.7282], ["O", 0.748, 0.2453, 0.896], ["O", 0.0684, 0.4128, 0.6517], ["O", 0.9928, 0.2618, 0.7197], ["O", 0.2888, 0.1204, 0.5951], ["Ba", 0.2483, 0.3033, 0.7026], ["O", 0.0725, 0.5761, 0.5948], ["La", 0.1955, 0.6715, 0.6828], ["La", 0.8722, 0.0264, 0.7088], ["La", 0.1075, 0.8655, 0.8729], ["O", 0.6597, 0.8, 0.9617], ["O", 0.8608, 0.6913, 0.9621], ["La", 0.4624, 0.2747, 0.6196], ["Ba", 0.1178, 0.6617, 0.8135], ["Ba", 0.3578, 0.0641, 0.685], ["N", 0.8293, 0.1875, 0.6037], ["O", 0.8977, 0.1811, 0.8359], ["O", 0.0457, 0.6041, 0.8699]]}, "structure_after_r2scan": {"lattice_angstrom": [[9.567, 5.524, 0.0], [-9.567, 5.524, 0.0], [0.0, 0.0, 50.038]], "sites_fractional": [["Ga", 0.0124, 0.5084, 0.5607], ["Ga", 0.1659, 0.8367, 0.5481], ["Ga", 0.9985, 0.0015, 0.5648], ["Ga", 0.1625, 0.3305, 0.5619], ["Ga", 0.3373, 0.6707, 0.5534], ["Ga", 0.3268, 0.1651, 0.5609], ["Ga", 0.4988, 0.5022, 0.5616], ["Ga", 0.6714, 0.8419, 0.5621], ["Ga", 0.4947, 0.9992, 0.5611], ["Ga", 0.6648, 0.3339, 0.5612], ["Ga", 0.8331, 0.6639, 0.565], ["Ga", 0.8298, 0.1719, 0.5657], ["N", 0.1719, 0.6716, 0.5448], ["N", 0.3338, 0.0043, 0.5457], ["N", 0.1617, 0.1651, 0.5481], ["N", 0.3307, 0.4999, 0.5479], ["N", 0.5036, 0.837, 0.5471], ["N", 0.4965, 0.3345, 0.5484], ["N", 0.6693, 0.67, 0.5497], ["N", 0.8366, 0.0073, 0.5493], ["N", 0.6625, 0.1656, 0.5487], ["N", 0.8381, 0.5023, 0.5491], ["N", 0.9953, 0.8325, 0.5485], ["N", 0.9992, 0.3358, 0.5487], ["Ga", 0.1657, 0.6638, 0.5061], ["Ga", 0.3381, 0.0051, 0.5073], ["Ga", 0.1652, 0.1658, 0.5096], ["Ga", 0.3328, 0.4969, 0.5085], ["Ga", 0.5033, 0.8362, 0.5082], ["Ga", 0.4999, 0.3335, 0.5095], ["Ga", 0.6672, 0.6674, 0.5103], ["Ga", 0.8345, 0.0026, 0.5105], ["Ga", 0.668, 0.1675, 0.5099], ["Ga", 0.8335, 0.5006, 0.51], ["Ga", 0.9929, 0.8334, 0.5087], ["Ga", 0.9988, 0.332, 0.51], ["N", 0.0, 0.5, 0.496], ["N", 0.1667, 0.8333, 0.496], ["N", 0.0, 0.0, 0.496], ["N", 0.1667, 0.3333, 0.496], ["N", 0.3333, 0.6667, 0.496], ["N", 0.3333, 0.1667, 0.496], ["N", 0.5, 0.5, 0.496], ["N", 0.6667, 0.8333, 0.496], ["N", 0.5, 0.0, 0.496], ["N", 0.6667, 0.3333, 0.496], ["N", 0.8333, 0.6667, 0.496], ["N", 0.8333, 0.1667, 0.496], ["Ga", 0.0, 0.5, 0.4569], ["Ga", 0.1667, 0.8333, 0.4569], ["Ga", 0.0, 0.0, 0.4569], ["Ga", 0.1667, 0.3333, 0.4569], ["Ga", 0.3333, 0.6667, 0.4569], ["Ga", 0.3333, 0.1667, 0.4569], ["Ga", 0.5, 0.5, 0.4569], ["Ga", 0.6667, 0.8333, 0.4569], ["Ga", 0.5, 0.0, 0.4569], ["Ga", 0.6667, 0.3333, 0.4569], ["Ga", 0.8333, 0.6667, 0.4569], ["Ga", 0.8333, 0.1667, 0.4569], ["N", 0.1667, 0.6667, 0.4441], ["N", 0.3333, 1.0, 0.4441], ["N", 0.1667, 0.1667, 0.4441], ["N", 0.3333, 0.5, 0.4441], ["N", 0.5, 0.8333, 0.4441], ["N", 0.5, 0.3333, 0.4441], ["N", 0.6667, 0.6667, 0.4441], ["N", 0.8333, 1.0, 0.4441], ["N", 0.6667, 0.1667, 0.4441], ["N", 0.8333, 0.5, 0.4441], ["N", 0.0, 0.8333, 0.4441], ["N", 1.0, 0.3333, 0.4441], ["Ga", 0.1667, 0.6667, 0.405], ["Ga", 0.3333, 1.0, 0.405], ["Ga", 0.1667, 0.1667, 0.405], ["Ga", 0.3333, 0.5, 0.405], ["Ga", 0.5, 0.8333, 0.405], ["Ga", 0.5, 0.3333, 0.405], ["Ga", 0.6667, 0.6667, 0.405], ["Ga", 0.8333, 1.0, 0.405], ["Ga", 0.6667, 0.1667, 0.405], ["Ga", 0.8333, 0.5, 0.405], ["Ga", 0.0, 0.8333, 0.405], ["Ga", 1.0, 0.3333, 0.405], ["N", 0.0, 0.5, 0.3922], ["N", 0.1667, 0.8333, 0.3922], ["N", 0.0, 0.0, 0.3922], ["N", 0.1667, 0.3333, 0.3922], ["N", 0.3333, 0.6667, 0.3922], ["N", 0.3333, 0.1667, 0.3922], ["N", 0.5, 0.5, 0.3922], ["N", 0.6667, 0.8333, 0.3922], ["N", 0.5, 0.0, 0.3922], ["N", 0.6667, 0.3333, 0.3922], ["N", 0.8333, 0.6667, 0.3922], ["N", 0.8333, 0.1667, 0.3922], ["Ga", 0.0, 0.5, 0.3531], ["Ga", 0.1667, 0.8333, 0.3531], ["Ga", 0.0, 0.0, 0.3531], ["Ga", 0.1667, 0.3333, 0.3531], ["Ga", 0.3333, 0.6667, 0.3531], ["Ga", 0.3333, 0.1667, 0.3531], ["Ga", 0.5, 0.5, 0.3531], ["Ga", 0.6667, 0.8333, 0.3531], ["Ga", 0.5, 0.0, 0.3531], ["Ga", 0.6667, 0.3333, 0.3531], ["Ga", 0.8333, 0.6667, 0.3531], ["Ga", 0.8333, 0.1667, 0.3531], ["N", 0.1667, 0.6667, 0.3403], ["N", 0.3333, 1.0, 0.3403], ["N", 0.1667, 0.1667, 0.3403], ["N", 0.3333, 0.5, 0.3403], ["N", 0.5, 0.8333, 0.3403], ["N", 0.5, 0.3333, 0.3403], ["N", 0.6667, 0.6667, 0.3403], ["N", 0.8333, 1.0, 0.3403], ["N", 0.6667, 0.1667, 0.3403], ["N", 0.8333, 0.5, 0.3403], ["N", 0.0, 0.8333, 0.3403], ["N", 1.0, 0.3333, 0.3403], ["H", 0.3333, 1.0, 0.3199], ["H", 0.1667, 0.1667, 0.3199], ["H", 0.3333, 0.5, 0.3199], ["H", 0.5, 0.8333, 0.3199], ["H", 0.6667, 0.6667, 0.3199], ["H", 0.6667, 0.1667, 0.3199], ["H", 0.8333, 0.5, 0.3199], ["H", 0.0, 0.8333, 0.3199], ["H", 1.0, 0.3333, 0.3199], ["Ga", 0.9964, 0.4959, 0.9969], ["Ga", 0.165, 0.83, 0.999], ["Ga", 0.0117, 0.003, 0.9992], ["Ga", 0.1721, 0.3359, 0.0093], ["Ga", 0.3282, 0.664, 0.999], ["Ga", 0.3382, 0.1729, 0.0068], ["Ga", 0.4846, 0.4841, 0.9997], ["Ga", 0.6623, 0.8224, 0.9988], ["Ga", 0.5064, 0.0037, 0.9976], ["Ga", 0.6681, 0.3366, 0.9985], ["Ga", 0.8348, 0.6669, 0.9983], ["Ga", 0.8423, 0.1592, 0.9986], ["N", 0.162, 0.6623, 0.0123], ["N", 0.3365, 0.0019, 0.0118], ["N", 0.1698, 0.1679, 0.0153], ["N", 0.3348, 0.5047, 0.0151], ["N", 0.4989, 0.8334, 0.0115], ["N", 0.5057, 0.3331, 0.0149], ["N", 0.6592, 0.6541, 0.0117], ["N", 0.8357, 0.9909, 0.012], ["N", 0.6754, 0.1689, 0.011], ["N", 0.835, 0.5, 0.012], ["N", 0.0021, 0.8339, 0.0128], ["N", 0.0013, 0.3318, 0.0127], ["Ga", 0.1654, 0.6653, 0.051], ["Ga", 0.3338, 0.9977, 0.0518], ["Ga", 0.1653, 0.1644, 0.0542], ["Ga", 0.3365, 0.5038, 0.0534], ["Ga", 0.5002, 0.8336, 0.0508], ["Ga", 0.5032, 0.3355, 0.0531], ["Ga", 0.6665, 0.6652, 0.0508], ["Ga", 0.8331, 0.9981, 0.051], ["Ga", 0.6677, 0.1673, 0.0505], ["Ga", 0.8338, 0.5006, 0.0508], ["Ga", 0.9997, 0.8326, 0.0513], ["Ga", 0.9969, 0.3338, 0.0522], ["N", 0.0, 0.5, 0.0647], ["N", 0.1667, 0.8333, 0.0647], ["N", 0.0, 0.0, 0.0647], ["N", 0.1667, 0.3333, 0.0647], ["N", 0.3333, 0.6667, 0.0647], ["N", 0.3333, 0.1667, 0.0647], ["N", 0.5, 0.5, 0.0647], ["N", 0.6667, 0.8333, 0.0647], ["N", 0.5, 0.0, 0.0647], ["N", 0.6667, 0.3333, 0.0647], ["N", 0.8333, 0.6667, 0.0647], ["N", 0.8333, 0.1667, 0.0647], ["Ga", 0.0, 0.5, 0.1038], ["Ga", 0.1667, 0.8333, 0.1038], ["Ga", 0.0, 0.0, 0.1038], ["Ga", 0.1667, 0.3333, 0.1038], ["Ga", 0.3333, 0.6667, 0.1038], ["Ga", 0.3333, 0.1667, 0.1038], ["Ga", 0.5, 0.5, 0.1038], ["Ga", 0.6667, 0.8333, 0.1038], ["Ga", 0.5, 0.0, 0.1038], ["Ga", 0.6667, 0.3333, 0.1038], ["Ga", 0.8333, 0.6667, 0.1038], ["Ga", 0.8333, 0.1667, 0.1038], ["N", 0.1667, 0.6667, 0.1166], ["N", 0.3333, 1.0, 0.1166], ["N", 0.1667, 0.1667, 0.1166], ["N", 0.3333, 0.5, 0.1166], ["N", 0.5, 0.8333, 0.1166], ["N", 0.5, 0.3333, 0.1166], ["N", 0.6667, 0.6667, 0.1166], ["N", 0.8333, 1.0, 0.1166], ["N", 0.6667, 0.1667, 0.1166], ["N", 0.8333, 0.5, 0.1166], ["N", 0.0, 0.8333, 0.1166], ["N", 1.0, 0.3333, 0.1166], ["Ga", 0.1667, 0.6667, 0.1557], ["Ga", 0.3333, 1.0, 0.1557], ["Ga", 0.1667, 0.1667, 0.1557], ["Ga", 0.3333, 0.5, 0.1557], ["Ga", 0.5, 0.8333, 0.1557], ["Ga", 0.5, 0.3333, 0.1557], ["Ga", 0.6667, 0.6667, 0.1557], ["Ga", 0.8333, 1.0, 0.1557], ["Ga", 0.6667, 0.1667, 0.1557], ["Ga", 0.8333, 0.5, 0.1557], ["Ga", 0.0, 0.8333, 0.1557], ["Ga", 1.0, 0.3333, 0.1557], ["N", 0.0, 0.5, 0.1685], ["N", 0.1667, 0.8333, 0.1685], ["N", 0.0, 0.0, 0.1685], ["N", 0.1667, 0.3333, 0.1685], ["N", 0.3333, 0.6667, 0.1685], ["N", 0.3333, 0.1667, 0.1685], ["N", 0.5, 0.5, 0.1685], ["N", 0.6667, 0.8333, 0.1685], ["N", 0.5, 0.0, 0.1685], ["N", 0.6667, 0.3333, 0.1685], ["N", 0.8333, 0.6667, 0.1685], ["N", 0.8333, 0.1667, 0.1685], ["Ga", 0.0, 0.5, 0.2076], ["Ga", 0.1667, 0.8333, 0.2076], ["Ga", 0.0, 0.0, 0.2076], ["Ga", 0.1667, 0.3333, 0.2076], ["Ga", 0.3333, 0.6667, 0.2076], ["Ga", 0.3333, 0.1667, 0.2076], ["Ga", 0.5, 0.5, 0.2076], ["Ga", 0.6667, 0.8333, 0.2076], ["Ga", 0.5, 0.0, 0.2076], ["Ga", 0.6667, 0.3333, 0.2076], ["Ga", 0.8333, 0.6667, 0.2076], ["Ga", 0.8333, 0.1667, 0.2076], ["N", 0.1667, 0.6667, 0.2204], ["N", 0.3333, 1.0, 0.2204], ["N", 0.1667, 0.1667, 0.2204], ["N", 0.3333, 0.5, 0.2204], ["N", 0.5, 0.8333, 0.2204], ["N", 0.5, 0.3333, 0.2204], ["N", 0.6667, 0.6667, 0.2204], ["N", 0.8333, 1.0, 0.2204], ["N", 0.6667, 0.1667, 0.2204], ["N", 0.8333, 0.5, 0.2204], ["N", 0.0, 0.8333, 0.2204], ["N", 1.0, 0.3333, 0.2204], ["H", 0.3333, 1.0, 0.2408], ["H", 0.1667, 0.1667, 0.2408], ["H", 0.3333, 0.5, 0.2408], ["H", 0.5, 0.8333, 0.2408], ["H", 0.6667, 0.6667, 0.2408], ["H", 0.6667, 0.1667, 0.2408], ["H", 0.8333, 0.5, 0.2408], ["H", 0.0, 0.8333, 0.2408], ["H", 1.0, 0.3333, 0.2408], ["La", 0.4557, 0.0177, 0.8744], ["La", 0.2287, 0.3948, 0.8023], ["O", 0.4712, 0.6377, 0.9073], ["La", 0.6693, 0.7858, 0.8771], ["O", 0.5706, 0.1936, 0.6538], ["La", 0.2496, 0.6137, 0.8794], ["La", 0.3361, 0.0495, 0.809], ["O", 0.9981, 0.3738, 0.7876], ["O", 0.6405, 0.3364, 0.9624], ["O", 0.256, 0.5713, 0.8343], ["O", 0.9177, 0.7795, 0.9111], ["O", 0.6604, 0.3495, 0.5973], ["O", 0.4952, 0.4049, 0.7162], ["La", 0.6318, 0.4779, 0.6812], ["O", 0.2685, 0.8838, 0.8424], ["N", 0.2692, 0.8418, 0.7136], ["La", 0.9082, 0.174, 0.8825], ["N", 0.9576, 0.0032, 0.869], ["Ba", 0.1645, 0.3776, 0.9453], ["O", 0.4415, 0.9546, 0.5955], ["Ba", 0.6071, 0.5375, 0.9378], ["O", 0.8738, 0.5449, 0.6601], ["O", 0.4905, 0.1847, 0.8447], ["La", 0.878, 0.4471, 0.6195], ["O", 0.3956, 0.3917, 0.9685], ["Ba", 0.0536, 0.8122, 0.7367], ["O", 0.725, 0.9681, 0.9113], ["O", 0.4856, 0.8189, 0.8629], ["O", 0.6606, 0.5621, 0.8649], ["O", 0.8001, 0.0584, 0.6614], ["La", 0.6483, 0.6861, 0.6237], ["La", 0.0748, 0.4274, 0.7436], ["O", 0.2872, 0.0726, 0.8926], ["O", 0.074, 0.0474, 0.9644], ["O", 0.1911, 0.8356, 0.655], ["O", 0.1318, 0.3647, 0.8955], ["O", 0.3113, 0.6296, 0.9635], ["O", 0.2665, 0.545, 0.706], ["La", 0.7291, 0.2129, 0.9416], ["Ba", 0.831, 0.2967, 0.6826], ["O", 0.5178, 0.0203, 0.9608], ["La", 0.4693, 0.7704, 0.8169], ["O", 0.3208, 0.6639, 0.7753], ["Ba", 0.3089, 0.0709, 0.9424], ["La", 0.0312, 0.6709, 0.9338], ["O", 0.8748, 0.1531, 0.9627], ["O", 0.4824, 0.5435, 0.8023], ["La", 0.9833, 0.1617, 0.6257], ["La", 0.7707, 0.2468, 0.8067], ["O", 0.218, 0.8834, 0.7755], ["La", 0.4071, 0.8664, 0.7519], ["Ba", 0.3271, 0.2809, 0.8655], ["N", 0.7019, 0.7144, 0.6758], ["La", 0.9415, 0.0033, 0.8248], ["O", 0.1669, 0.3295, 0.5981], ["Ba", 0.9544, 0.8199, 0.6543], ["Ba", 0.4827, 0.5673, 0.751], ["La", 0.4911, 0.7072, 0.6871], ["La", 0.8693, 0.9165, 0.9399], ["Ba", 0.1806, 0.8601, 0.6077], ["O", 0.4806, 0.5055, 0.5979], ["La", 0.7843, 0.4412, 0.8698], ["O", 0.9768, 0.4667, 0.9604], ["O", 0.8386, 0.6608, 0.6018], ["O", 0.0453, 0.9856, 0.6965], ["O", 0.9964, 0.9844, 0.6012], ["O", 0.2006, 0.1781, 0.8206], ["O", 0.2893, 0.8049, 0.9087], ["N", 0.4205, 0.4353, 0.6552], ["La", 0.2812, 0.5082, 0.6285], ["O", 0.6606, 0.8563, 0.5982], ["O", 0.955, 0.7962, 0.8281], ["La", 0.6055, 0.0089, 0.6278], ["O", 0.6951, 0.8137, 0.8287], ["O", 0.9838, 0.5504, 0.7193], ["O", 0.5238, 0.0059, 0.794], ["O", 0.239, 0.3663, 0.7568], ["La", 0.7081, 0.6067, 0.8197], ["La", 0.4686, 0.805, 0.9358], ["N", 0.8023, 0.4504, 0.8244], ["O", 0.1793, 0.8347, 0.9631], ["O", 0.4652, 0.7478, 0.6427], ["O", 0.6026, 0.8509, 0.7249], ["O", 0.7065, 0.2325, 0.8964], ["O", 0.057, 0.3969, 0.6493], ["O", 0.948, 0.2206, 0.7168], ["O", 0.3054, 0.1286, 0.5964], ["Ba", 0.2355, 0.3008, 0.7007], ["O", 0.0777, 0.5709, 0.5949], ["La", 0.1386, 0.6441, 0.6849], ["La", 0.8349, 0.9841, 0.7031], ["La", 0.069, 0.8593, 0.8726], ["O", 0.6527, 0.7963, 0.9625], ["O", 0.8484, 0.6847, 0.9622], ["La", 0.4654, 0.2909, 0.6225], ["Ba", 0.0856, 0.6521, 0.8103], ["Ba", 0.3314, 0.0409, 0.6839], ["N", 0.8221, 0.1883, 0.603], ["O", 0.8602, 0.17, 0.8384], ["O", 0.0165, 0.6005, 0.8837]]}, "definitions": "The barrier for holes is the channel's valence edge less the insulator's, and that for electrons is the insulator's conduction edge less the channel's. By our own rule, the glass's valence edge passes over one filled level for every 20 anions, which in oxides usually puts it 0.2 to 0.7 eV under the highest, and with nitrogen can put it further. Its conduction edge passes over up to as many empty levels that are spread over fewer than ten atoms.", "run_times": ["r²SCAN and HSE06 on the channel's crystal (4 atoms): 11 s on 16 vCPUs (Intel Xeon).", "melt, quench and vibrations of the glass with PET-MAD, 6 runs (91 atoms): 1,677 to 2,306 s each on 4 vCPUs (AMD EPYC).", "r²SCAN relaxation of the glass in the DFT code, 6 runs (91 atoms): 162 to 432 s each on 16 vCPUs (AMD EPYC).", "levels of the glass in the DFT code, once with HSE06 and twice with dielectric-dependent PBE0, 6 runs (91 atoms): 323 to 631 s each on 16 vCPUs (AMD EPYC, Intel Xeon).", "melt and quench of the insulator on the channel with PET-MAD, 10 runs (268 atoms): 1,029 to 1,307 s each on 16 vCPUs (AMD EPYC, Intel Xeon).", "r²SCAN relaxation of the stack in the DFT code, 10 runs (358 atoms): 549 to 4,227 s each on 16 vCPUs (AMD EPYC, Intel Xeon)."]}